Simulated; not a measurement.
{"formula": "ZrNF", "space_group": "P2_1/c", "property": "surface energy and band edges", "of": {"face": "(1 0 0)", "termination": "F, with Zr at 1.44 Å beneath it as cut"}, "method": {"name": "r²SCAN on a slab, with HSE06 for the band edges that are marked so", "program": "dft", "known_error": "In our tests on ten faces, ionisation energies were on average 0.4 eV off in HSE06 and 0.8 in r²SCAN, and up to 1.1 and 1.7 too low (MgO), and seven faces' affinities 0.3 and 0.4 eV off on average, and up to 0.9 and 1.2; the surface energy is untested."}, "notes": ["The band edges are the crystal's own, and leave out the face's states in the gap.", "The cut breaks 13.9 Zr–F (2.21 Å) bonds per nm², for the two new faces together.", "The slab is bare and stoichiometric. A learned potential (PET-OMat) chose its cut and starting positions, from which r²SCAN relaxed it, with its middle held. A reconstruction may have been missed.", "The remaining notes are on the crystal's structure and ground state.", "The gap in r²SCAN is typically 20 to 30% too narrow, by our tests."], "values": {"surface_energy_J_per_m2": 0.85, "ionisation_energy_eV": 5.81, "electron_affinity_eV": 3.23, "ionisation_energy_hse06_eV": 6.28, "electron_affinity_hse06_eV": 2.99, "gap_at_face_eV": 2.39, "filled_surface_states_above_valence_top_eV": 0.18, "tensile_surface_stress_averaged_over_directions_N_per_m": 1.1, "outer_atoms_move_out_from_slab_middle_A": {"F": -0.12}}, "structure": {"cell": {"a": 5.376, "b": 5.323, "c": 5.395, "beta": 99.98}, "sites": [["Zr", "4e", 0.1796, 0.0214, 0.2848], ["N", "4e", 0.0374, 0.7473, 0.5092], ["F", "4e", 0.4508, 0.1708, 0.6591]], "relaxed_in": "r²SCAN", "starting_structure": "a calculated one from the Materials Project", "slab": {"atoms": 36, "thickness_A": 15.9, "surface_cell": {"a": 5.32, "b": 5.39, "gamma": 90.0}}}, "ground_state": {"method": "r²SCAN", "program": "dft", "energy_above_hull_meV_per_atom": 0, "magnetic_order": "none"}, "notes_on_the_results": {"notes": ["Another cut of this face gives 1.02 J/m²."]}, "run_times": {"this_property": ["The learned potential PET-OMat, first guess at the structure, which DFT may not use (12 atoms): 11 s on 4 vCPUs (AMD EPYC).", "The learned potential PET-OMat, screening and relaxations of candidate slabs, 3 runs (at most 128 atoms): from 1.9 min (1 face) to 7.2 min (15 faces) on 16 vCPUs (AMD EPYC), summing to 12 min.", "r²SCAN relaxation in a fixed cell, 2 runs (24 atoms, 12 k-points, cell with vacuum, 6 steps): 14 to 16 s each on 4 vCPUs.", "r²SCAN single point, 3 runs: from 11 s (12 atoms, 80 k-points) to 20 s (24 atoms, 16 k-points, cell with vacuum) on 4 vCPUs, summing to 44 s.", "r²SCAN relaxation in a fixed cell, 6 runs (cell with vacuum): from 13 s (36 atoms, 12 k-points, 5 steps) to 30 s (72 atoms, 9 k-points, 5 steps) on 16 vCPUs (AMD EPYC), summing to 2.1 min.", "r²SCAN single point, 6 runs (cell with vacuum): from 10 s (48 atoms, 9 k-points) to 21 s (60 atoms, 12 k-points) on 16 vCPUs (AMD EPYC), summing to 89 s.", "r²SCAN single point, 6 runs: from 7 s (12 atoms, 72 k-points) to 19 s (48 atoms, 4 k-points, cell with vacuum) on 4 vCPUs (AMD EPYC), summing to 74 s.", "r²SCAN single point with band energies, 4 runs (cell with vacuum): from 23 s (36 atoms, 16 k-points, bands at 28 k-points) to 43 s (72 atoms, 9 k-points, bands at 20 k-points) on 16 vCPUs (AMD EPYC), summing to 2.2 min.", "r²SCAN single point with band energies, 2 runs (12 atoms, bands at 1 k-point): 6 s (72 k-points) and 6 s (54 k-points) on 4 vCPUs (AMD EPYC).", "HSE06 single point with band energies (12 atoms, 72 k-points, bands at 5 k-points): 16 s on 16 vCPUs (AMD EPYC).", "HSE06 single point, 4 runs (cell with vacuum): from 23 s (24 atoms, 9 k-points) to 47 s (48 atoms, 4 k-points) on 16 vCPUs (AMD EPYC), summing to 2.4 min.", "Together these used 5.5 vCPU-hours.", "These runs were for 4 cuts of its faces together."]}}